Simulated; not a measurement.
{"formula": "Pd3ZnB", "space_group": "Cmmm", "property": "optical response and colour of a metal", "method": {"name": "r²SCAN", "program": "dft", "known_error": "In our tests on 21 metals, its reflectance near 633 nm missed the measured one by 4 percentage points in the median, but by 19 to 28 in copper, TiN and AuAl₂, and in an earlier test by 38 in VN."}, "notes": ["The spectrum is that of independent particles, without local fields or spin–orbit coupling. The free electrons' damping isn't calculated, but taken as 0.1 eV. The transitions between bands are smeared by 0.1 eV, and their lifetimes, which would smooth peaks and dips, are left out.", "A reflectance is a flat surface's at normal incidence, and the colour is that of its mirror reflection in daylight. They and ε are means over polarisations. The film is free-standing and has that mean ε, and the sunlight is AM1.5G. The sphere is far smaller than the wavelength, and a value for a range is a mean over photon energy. The dip is the lowest clear local minimum from 390 to 750 nm, and its place is only rough.", "The lowest plasmon is taken as the first energy at which ε₁ rises through zero with an ε₂ under 2, or under 5 if that zero is sharp."], "structure": {"cell": {"a": 7.926, "b": 11.051, "c": 3.119}, "sites": [["Pd", "4i", 0, 0.315, 0], ["Pd", "8q", 0.2054, 0.1261, 0.5], ["Zn", "2a", 0, 0, 0], ["Zn", "2c", 0.5, 0, 0.5], ["B", "4e", 0.25, 0.25, 0]], "relaxed_in": "r²SCAN", "starting_structure": "a calculated one from the Alexandria database"}, "values": {"unscreened_plasma_energy_of_free_electrons_eV": 4.64, "least_unscreened_plasma_energy_over_polarisations_eV": 4.26, "polarisation_of_plasmon_and_onset": "along c", "lowest_plasmon_eV": null, "interband_onset_eV": null, "reflectance_percent": {"450 nm": 50, "550 nm": 56, "633 nm": 54, "650 nm": 54}, "permittivity_at_633_nm": {"ε1": -0.06, "ε2": 20}, "dip_in_reflectance": {"wavelength_nm": 740, "reflectance_percent": 50}, "interband_ε2": {"0.5 eV": 40, "0.75 eV": 29, "1 eV": 25, "1.25 eV": 24, "1.5 eV": 18, "2 eV": 19, "3 eV": 11, "5 eV": 6.7}, "plasmonic_quality_−ε1/ε2_at_633_nm": 0.0, "colour_CIELAB": {"L*": 79, "a*": -2, "b*": 4, "C*": 4}, "sunlight_absorbed_by_an_opaque_piece_percent": 43, "daylight_through_a_10_nm_film_percent": 25, "width_of_hyperbolic_range_eV": 0.0, "absorption_of_a_small_sphere_in_water_um2_per_um3": {"400 to 700 nm": 18, "700 to 1350 nm": 6.7}, "mean_interband_ε2_from_800_to_2500_nm": 26}, "ground_state": {"method": "r²SCAN", "program": "dft", "energy_above_hull_meV_per_atom": 63, "magnetic_order": "none"}, "notes_on_the_results": {"notes": ["The free electrons' plasma energy is 4.64 eV (4.6 along a, 4.3 along b and 5.0 along c). The plasmon is given for light polarised along c, where the crystal conducts best. That polarisation's ε₁ first rises through zero at 1.46 eV, but with an ε₂ of 11 that is too damped to count as a plasmon. That polarisation has no plasmon up to 24 eV.", "For light polarised along c, the ε₂ of the transitions between bands is already over 1 at 0.3 eV, the lowest energy that is looked at, so no onset is given.", "At 633 nm, by axis, ε is 0.69 + 21i along a, −7.4 + 21i along b and 6.5 + 17i along c. Depending on the polarisation, it reflects 54% along a, 62% along b and 47% along c, a contrast of 15 points.", "The absorption of a small sphere of it in water has no strong, clear peak between 0.5 and 5 eV, but rises to 59 μm² per μm³ by 5 eV. The sphere's plasmon needs ε₁ near −3.5 and a small ε₂.", "From 3.28 eV to 4.78 eV, ε₁ is negative for one polarisation and positive for another, and that is the widest of several such stretches. But to count as hyperbolic it has to be larger in size than ε₂ in both, and no such range is 0.05 eV wide. Within that stretch it comes nearest at 4.56 eV, where ε is −0.09 + 7.2i along a, 0.61 + 6.7i along b and −0.64 + 6.6i along c."]}, "run_times": {"this_property": ["r²SCAN single point with independent-particle optics (10 atoms, 432 k-points, 216-point k-mesh for the optics, 143 bands, k·p interpolation between the k-points): 2.7 min on 4 vCPUs (Intel Xeon)."]}}